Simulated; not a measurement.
{"formula": "BaDy2PdO5", "space_group": "P4/mbm", "property": "doping limits", "method": {"name": "r²SCAN supercells of the charged native defects, at one k-point, corrected for their size, and set against HSE06's band edges", "program": "VASP 6.6.1, with our DFT code for the band edges and the permittivity, and pydefect 0.10.1 for the correction", "known_error": "Where two crystals' limits differed by 0.75 eV or more, the one with the lower value had reached the higher measured carrier density in 26 of 26 p-type pairs, mostly against three oxides, and 36 of 47 n-type ones, and in wide gaps the limits can be too hopeful by 0.7 eV or more."}, "notes": ["A limit is the Fermi level at which the first of these native defects costs nothing, and says nothing of whether a dopant dissolves or is shallow.", "The remaining notes are on the crystal's structure and ground state.", "Dy is calculated as trivalent, with its 4f electrons held in the core, so their moment and levels are left out. Its PAW file is pslibrary's, regenerated with an added f projector that was set by agreement with VASP.", "The gap in r²SCAN is usually too narrow, but the 4f levels that are left out, above all Pr's and Tb's, can really lie inside a wide gap, and make the real one narrower still."], "structure": {"cell": {"a": 6.512, "c": 5.855}, "sites": [["Ba", "2a", 0, 0, 0], ["Dy", "4h", 0.1731, 0.6731, 0.5], ["Pd", "2d", 0, 0.5, 0], ["O", "2b", 0, 0, 0.5], ["O", "8k", 0.3591, 0.8591, 0.259]], "relaxed_in": "r²SCAN", "starting_structure": "a measured one from the Crystallography Open Database"}, "values": {"host_band_gap_eV": 3.89, "p_type_limit_above_valence_band_eV": 0.75, "n_type_limit_below_conduction_band_eV": null, "growth_for_these_limits": "the best for each doping", "are_only_lower_bounds": true}, "ground_state": {"method": "r²SCAN", "program": "our DFT code", "energy_above_hull_meV_per_atom": 0, "magnetic_order_without_4f_moments": "none"}, "notes_on_the_results": {"notes": ["The limits are from vacancies of Ba, Dy, Pd and O; interstitial Ba, Dy, Pd and O; the antisites O on Ba, O on Dy, O on Pd, Ba on O, Dy on O, Dy on Ba, Dy on Pd, Pd on O, Ba on Dy and Pd on Dy. Net charges are in brackets, with any spin. With its electrons paired, each is taken at its usual charges, or, if it has none, at growing charges of both signs, up to one that is too great for it, and beyond 4 only as far as its ions' full charges lead. Unpaired electrons are tried where one of those states has a level for them. A listed state needn't be the defect's stable one anywhere in the gap, and at a high charge may include carriers that the host traps beside it. The supercell has 72 atoms, and its images lie 10.9 Å apart. There, at one mean-value k-point, away from Γ, VASP relaxed 110 defect structures with PBEsol, and then, with r²SCAN, each defect's best at each charge that it held. A relaxation stops, often at its first step in the second functional, once it is predicted to gain under 4 meV more in the first or 8 meV in the second, and that gain is counted. One that runs out of steps may have up to 50 meV left. The size correction (after Kumagai and Oba) uses a static permittivity of 23.", "Aligned by the mean electrostatic potential, HSE06's valence-band top lies 0.80 eV below r²SCAN's, and its conduction-band bottom 0.60 eV above r²SCAN's, whose gap is 2.49 eV with the supercell's settings. The 4f electrons of Dy are held in the core, so any band edge, level or trapping that they would bring is left out. In compounds of Pd, HSE06's gap may err either way, and the limits with it, which we haven't checked. The chemical potentials are bounded by the crystal's competing phases, calculated in our DFT code with r²SCAN at 0 K, and by O₂ at 1000 K and 1 bar, with free energies from CODATA and the NIST-JANAF tables. Any lower form of its own formula is ignored.", "p-type limit: 0.75 eV, counted from the valence-band top into the gap. With the Fermi level there, the O vacancy (2+) costs nothing. This is in the growth that favours p-type doping most, with chemical potentials, counted from the elements at 0 K, of −4.90 eV for Ba, −8.13 eV for Dy, −0.25 eV for Pd and −1.10 eV for O, in equilibrium with O₂ gas at 1000 K and 1 bar, solid Dy₂O₃ from the Materials Project and solid Ba₄Pd₃O₉ (structure by analogy).", "In that growth, with the Fermi level at the valence-band top, the formation energies, in the order in which the donors would pin it, are −1.50 eV for the O vacancy (2+), 0.19 eV for Pd on O (4+), 0.27 eV for Dy on Ba (+), 1.12 eV for Pd on O (3+, spin 1/2), 1.87 eV for interstitial Pd (3+, spin 1/2), 4.05 eV for Dy on O (5+), 3.94 eV for Ba on O (4+), 2.16 eV for Pd on O (2+), 5.42 eV for Dy on O (4+, spin 1/2), 3.01 eV for interstitial Pd (2+), 1.82 eV for Dy on Pd (+), 5.57 eV for interstitial Dy (3+), 6.47 eV for Dy on O (3+), 7.04 eV for Ba on O (3+, spin 1/2), 5.12 eV for interstitial Dy (2+, spin 1/2), 7.29 eV for interstitial Ba (2+), 7.67 eV for Ba on O (2+), 4.24 eV for interstitial Pd (+, spin 1/2), 4.66 eV for Pd on O (+, spin 1/2), 10.80 eV for Dy on O (2+, spin 3/2), 8.70 eV for interstitial Ba (+, spin 1/2) and 13.20 eV for Dy on O (+, spin 2). Where a defect costs more at a greater charge, by these energies it never takes that charge with the Fermi level in the gap. Around the O vacancy (2+), its 4 nearest Dy (at first 2.41 Å away) move about 0.2 Å outwards, its 8 nearest O (at first 2.88 Å away) move about 0.15 Å inwards, and its 2 nearest Ba (at first 2.93 Å away) move about 0.1 Å outwards.", "n-type limit: not settled, since a calculation gave no energy for interstitial O (2−), which might pin first. The structures that did settle put it at 1.56 eV or more, counted from the conduction-band bottom into the gap. With the Fermi level at that value, the Dy vacancy (3−) costs nothing. This is with chemical potentials, counted from the elements at 0 K, of −4.29 eV for Ba, −7.48 eV for Dy, 0.00 eV for Pd and −1.53 eV for O, in equilibrium with elemental Pd, solid Dy₂O₃ from the Materials Project and solid Ba₂PdO₃ from the Materials Project.", "In that growth, with the Fermi level at the conduction-band bottom, the formation energies, in the order in which the acceptors would pin it, are −4.69 eV for the Dy vacancy (3−), −2.82 eV for the Pd vacancy (2−), −2.47 eV for the Ba vacancy (2−), −4.87 eV for the Dy vacancy (4−, spin 1/2), −1.77 eV for Pd on Dy (2−, spin 1/2), −0.78 eV for Ba on Dy (−), −4.14 eV for O on Dy (6−, spin 1/2), −3.17 eV for O on Dy (5−), −2.52 eV for O on Dy (4−, spin 1/2), −2.51 eV for O on Ba (4−), −1.60 eV for O on Ba (3−, spin 1/2), −1.49 eV for O on Dy (3−), −0.29 eV for Pd on Dy (−, spin 1), −0.30 eV for O on Pd (2−), 0.30 eV for O on Dy (2−, spin 1/2), 0.35 eV for O on Ba (2−), 2.30 eV for O on Pd (−, spin 1/2), 10.63 eV for Dy on O (3−, spin 1), 3.96 eV for O on Dy (−, spin 1), 11.79 eV for Dy on O (2−, spin 1/2), 5.96 eV for Pd on O (−, spin 1/2), 12.18 eV for Ba on O (−, spin 3/2) and 12.33 eV for Dy on O (−, spin 1). For Dy on O (4−) there is only a rough estimate from PBEsol, by which it would pin the Fermi level later. Around the Dy vacancy (3−), its 8 nearest O (at first 2.22 to 2.49 Å away) move about 0.2 Å outwards.", "O on Ba (2+), O on Ba (+), O on Dy (+), O on Pd (2+) and O on Pd (+) are left out, since each doesn't hold that charge here, and takes electrons from the valence band or from distant atoms. Ba on O (2−) and Pd on O (2−) are left out, since each doesn't hold that charge here, and gives electrons to the conduction band or to distant atoms. O on Pd (4−) and Ba on Dy (2−) are left out, since each gave no energy, so a limit may in truth lie deeper in the gap. Whether a defect holds a charge was tested only in PBEsol or r²SCAN, so a state that is left out might be held with the Fermi level between r²SCAN's band edge and HSE06's. The p-type limit lies beyond r²SCAN's own band edge, so such a state could pin the Fermi level sooner. Pd on Ba wasn't calculated, being neutral at the ions' usual charges. But such an added ion may take another charge, so a limit may be too hopeful. One of the runs for each of O on Ba (4−), Ba on O (2−), Dy on O (−, spin 1), Dy on O (3−, spin 1) and Pd on O (2−) gave no usable energy, so a cheaper form may have been missed. A hole or an electron in a wide orbital that is made of a band's own states is taken to move with that band's edge from r²SCAN to HSE06. The formation energies above include that change, which is 0.60 eV for Ba on O (3+, spin 1/2) and 0.80 eV for O on Dy (−, spin 1)."]}, "run_times": {"this_property": ["Our DFT code, r²SCAN single point (18 atoms, 36 k-points): 13 s on 4 vCPUs (Intel Xeon).", "Our DFT code, HSE06 single point with band energies (18 atoms, 36 k-points, bands at 6 k-points): 2.6 min on 16 vCPUs (Intel Xeon).", "Our DFT code, r²SCAN single point with band energies (18 atoms, 5×5×5 k-mesh, bands at 4 k-points): 21 s on 4 vCPUs (Intel Xeon).", "Our DFT code, r²SCAN DFPT Γ-point phonons, permittivity and Born charges with their ground state (18 atoms, 54 k-points, 96-point k-mesh for the field's response in a reduced basis): 4.4 min on 16 vCPUs (AMD EPYC).", "pydefect, finite-size charge corrections, 150 runs: 1 to 4 s each on 4 vCPUs, summing to 5.7 min.", "Its runs, timed or not, include those on the perfect crystal, and any on an element, but not those behind its hull of competing phases."]}}